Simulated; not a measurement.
{"formula": "SrCrAsO6", "space_group": "P312", "property": "relaxed structure and formation energy", "method": {"name": "r²SCAN+U (U = 1 eV on Cr)", "program": "dft", "known_error": "On oxides and halides with a U in our tests, it missed measured formation enthalpies by 0.03 eV per atom and volumes by 1% on average. Its competing phases and elements may have used any of our builds. Put on one zero, their energies agreed within 0.13 meV per atom in nine of ten, but about one magnetic run in fifty ended in another state."}, "notes": ["A learned potential took the relaxation's first steps, and DFT finished it. No distortion of lower symmetry was looked for, except any that an order of spins or orbitals brings, so the crystal may be unstable against one.", "The hull is built from a list of measured and predicted phases of these elements, in the same method. Most of those were relaxed by a learned potential and then loosely by DFT, which in a few left the potential's cell as it was.", "The energies of the metals with a U, and of O₂, F₂ and Cl₂, each have a shift that is fitted to measured formation enthalpies.", "The formation energy is relative to fcc Sr (ferromagnetic in r²SCAN, unlike the real metal; the moments lower that metal by about 8 meV per Sr atom), Cr's fitted energy, black As (not its usual form) and O₂'s fitted energy.", "Our list of phases has no other structure of this formula, so none was compared.", "r²SCAN+U can choose the wrong magnetic order, or give one to a crystal that really has none."], "caution": "Some of these results are doubtful; see the notes after them.", "structure": {"cell": {"a": 4.93, "c": 5.366}, "sites": [["Sr", "1a", 0, 0, 0], ["Cr", "1d", "1/3", "2/3", 0.5], ["As", "1f", "2/3", "1/3", 0.5], ["O", "6l", 0.3971, 0.0044, 0.6956]], "relaxed_in": "r²SCAN+U (U = 1 eV on Cr)", "before_relaxation": {"source": "a calculated one from the Alexandria database", "space_group": "P312", "cell": {"a": 5.008, "c": 5.422}, "sites": [["Sr", "1a", 0, 0, 0], ["Cr", "1d", "1/3", "2/3", 0.5], ["As", "1f", "2/3", "1/3", 0.5], ["O", "6l", 0.3953, 0.0041, 0.6967]]}}, "values": {"formation_energy_eV_per_atom": -2.077, "energy_above_hull_meV_per_atom": 113, "band_gap_eV": 0.74, "gap_is_direct": true, "least_direct_gap_eV": 0.74, "density_g_per_cm3": 4.57, "volume_Å3_per_atom": 12.55, "magnetic_order": "ferromagnetic", "kind_of_order_is_decided_in_this_method": false, "net_moment_μB_per_formula_unit": 1.0, "dimensions_of_bonding": 3, "is_polar": false, "nearest_neighbours_Å": {"As–O": 1.83, "Cr–O": 1.86, "Sr–O": 2.54}, "neighbours": {"Sr": "6 O at 2.54 Å [SrO₆ octahedron, angles 83 to 97°; 6 more O at 3.40 Å]", "Cr": "6 O at 1.86 Å [CrO₆ octahedron, angles 78 to 102°]", "As": "6 O at 1.83 Å [AsO₆ octahedron, angles 80 to 102°]", "O": "1 As at 1.83 Å, 1 Cr at 1.86 Å (As–O–Cr 101°) and 1 Sr at 2.54 Å"}, "shortest_distances_of_other_pairs_Å": {"Sr–Cr": 3.91}, "lowest_mixture_of_other_formulas": [{"formula": "SrAs2O6", "space_group": "P6_3/mcm", "share_of_atoms": 0.4, "formation_energy_eV_per_atom": -2.033, "structure_is_from": "the Materials Project"}, {"formula": "SrCrO4", "space_group": "P2_1/c", "share_of_atoms": 0.4, "formation_energy_eV_per_atom": -2.479, "structure_is_from": "the Materials Project"}, {"formula": "Cr2AsO6", "space_group": "P2_1", "share_of_atoms": 0.2, "formation_energy_eV_per_atom": -1.924, "structure_is_from": "our own calculations"}], "energy_above_that_mixture_meV_per_atom": 113}, "notes_on_the_results": {"notes": ["The lowest orders that were compared lie within 1 meV per magnetic atom of each other, so in this method the crystal would order only below about 10 K, if at all, unless other pairs of spins couple more strongly.", "Through its 6 O, Sr shares corners with 6 Cr and 6 As. Through its 6 O, Cr shares edges with 3 As, and corners with 6 Sr. Through its 6 O, As shares edges with 3 Cr, and corners with 6 Sr.", "The magnetic order is undecided, since the lowest states are too close to rank with confidence.", "The gap depends on the order: in r²SCAN+U and on the same k-points, another state, with opposed spins and no net moment, has a gap that is 0.22 eV wider.", "Occupations of the d shells' natural orbitals, out of 1 for each spin, with U = 1 eV on Cr: Cr, majority 0.96, 0.46 × 2, 0.40 × 2 and minority 0.40 × 2, 0.28 × 2, 0.16.", "The electrons with a U may settle in several states, and this is the lowest that a search found in this cell.", "The band gap is direct, at a point near k = (0.33, 0.33, 0.31). Both edges of the gap belong to the majority spin. Here k is in the reciprocal axes of the conventional cell.", "In our tests on oxides of tetravalent or pentavalent Cr, so narrow a gap in r²SCAN with a U was typically a quarter of HSE06's. So it may be several times too narrow, though the only one that we could set against measurement was too wide."]}, "run_times": {"relaxation_and_ground_state": ["The learned potential PET-OMat, first guess at the structure, which DFT may not use (9 atoms): 8 s on 4 vCPUs (AMD EPYC).", "r²SCAN+U single point, 11 runs: from 8 s (9 atoms, 4×4×4 k-mesh, spin-polarised, light settings) to 40 s (9 atoms, 8×8×8 k-mesh, spin-polarised) on 4 vCPUs (AMD EPYC), summing to 3.1 min.", "r²SCAN+U single point, 4 runs (spin-polarised): from 13 s (18 atoms, 96 k-points, light settings) to 31 s (18 atoms, 256 k-points) on 16 vCPUs (AMD EPYC), summing to 81 s.", "r²SCAN+U search for the lowest filling of the orbitals, 2 runs (9 atoms, 3×3×3 k-mesh, spin-polarised, light settings): 8 to 52 s each on 4 vCPUs (AMD EPYC).", "r²SCAN+U relaxation (9 atoms, 6×6×6 k-mesh, spin-polarised, 6 steps): 12 s on 16 vCPUs (AMD EPYC).", "r²SCAN+U single point with band energies, 2 runs (9 atoms, 8×8×8 k-mesh, spin-polarised): 15 s (bands at 63 k-points) and 21 s (bands at 153 k-points) on 16 vCPUs (AMD EPYC).", "r²SCAN+U single point with band energies (9 atoms, 8×8×8 k-mesh, bands at 14 k-points, spin-polarised): 26 s on 4 vCPUs (AMD EPYC).", "Together these used 53 vCPU-minutes."]}}